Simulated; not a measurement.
{"formula": "C8H8Br2CoN4", "space_group": "I4_122", "property": "relaxed structure and formation energy", "method": {"name": "r²SCAN+rVV10", "program": "dft", "known_error": "On molecular and organic crystals with hydrogen in our tests, none with a Hubbard U, it put 14 formation energies 0.1 eV per atom below their measured enthalpies, and made volumes 5% too small, on average. Its competing phases and elements may have used one too. Put on one zero, their energies agreed within 0.13 meV per atom in nine of ten, but about one magnetic run in fifty ended in another state."}, "notes": ["The hull is built from a list of measured and predicted phases of these elements, in the same method. Most of those were relaxed by a learned potential and then loosely by DFT, which in a few left the potential's cell as it was.", "In our tests the cohesive energies of 22 transition metals missed by 0.4 eV per atom on average, and a compound carries its elements' errors in proportion.", "The formation energy leaves out zero-point energy, which matters with so much hydrogen.", "An organic compound can lie far above the hull and still keep, since its bonds change only over high barriers.", "The groups are judged by their atoms' distances, and leave out bonds to metals.", "A label such as C1 counts that element's sites, in the structure's order.", "Our list of phases has no other structure of this formula, so none was compared.", "Without a U, the gap in r²SCAN+rVV10 of a compound with moments on an open d shell can be several times too narrow.", "r²SCAN+rVV10 can choose the wrong magnetic order, or give one to a crystal that really has none."], "values": {"formation_energy_eV_per_atom": -0.094, "energy_above_hull_meV_per_atom": 223, "cohesive_energy_eV_per_atom": 4.77, "band_gap_eV": 1.63, "gap_is_direct": true, "least_direct_gap_eV": 1.63, "density_g_per_cm3": 2.3, "volume_Å3_per_atom": 11.92, "magnetic_order": "antiferromagnetic", "kind_of_order_is_decided_in_this_method": true, "net_moment_μB_per_formula_unit": 0.0, "covalent_groups_of_non_metals_per_formula_unit": {"C4H4N2": 2}, "dimensions_of_bonding": 3, "is_polar": false, "nearest_neighbours_Å": {"C–H": 1.08, "C–N": 1.34, "Co–N": 2.17, "Co–Br": 2.58}, "neighbours": {"Co": "4 N at 2.17 Å and 2 Br at 2.58 Å [CoN₄Br₂ octahedron, angles 86 to 94°]", "C1": "1 H at 1.08 Å and 2 C at 1.38 Å (C–C–C 117°)", "C2": "1 H at 1.08 Å and 2 N at 1.34 Å (N–C–N 125°)", "C3": "1 H at 1.08 Å, 1 N at 1.34 Å and 1 C at 1.38 Å (N–C–C 122°)", "N": "2 C at 1.34 Å (117° apart) and 1 Co at 2.17 Å", "H1, H2 and H3": "1 C at 1.08 Å", "Br": "1 Co at 2.58 Å"}, "lowest_mixture_of_other_formulas": [{"formula": "NH4Br", "space_group": "P-43m", "share_of_atoms": 0.522, "formation_energy_eV_per_atom": -0.6, "structure_is_from": "the Materials Project"}, {"formula": "C", "share_of_atoms": 0.348}, {"formula": "N2", "space_group": "P4_2/mnm", "share_of_atoms": 0.087, "formation_energy_eV_per_atom": -0.047, "structure_is_from": "the Materials Project"}, {"formula": "Co", "share_of_atoms": 0.043}], "energy_above_that_mixture_meV_per_atom": 223}, "measured": ["Measured at 293 K: a = 7.576 Å and c = 19.889 Å (Hashizume et al., Acta Crystallographica C, 1999; COD 2009154). The relaxed volume is 3.9% smaller. In the measured cell, the relaxed fractional coordinates put every atom but H within 0.05 Å of its measured place, and every H within 0.21 Å. A measured place of H is often rough, above all where it was found with X-rays, which hardly see H and put it too near the atom that it is bonded to.", "Measured: volume 12.41 Å³/atom (293 K, diffraction)."], "structure": {"cell": {"a": 7.478, "c": 19.612}, "sites": [["Co", "4a", 0, 0, 0], ["C", "8f", 0.583, 0.25, 0.125], ["C", "8f", 0.9403, 0.25, 0.125], ["C", "16g", 0.1621, 0.679, 0.9249], ["N", "16g", 0.1418, 0.6581, 0.1743], ["H", "8f", 0.0849, 0.25, 0.125], ["H", "8f", 0.4386, 0.25, 0.125], ["H", "16g", 0.0919, 0.6141, 0.9663], ["Br", "8d", 0.2437, 0.2437, 0]], "relaxed_in": "r²SCAN+rVV10", "before_relaxation": {"source": "a measured one from the Crystallography Open Database", "space_group": "I4_122", "cell": {"a": 7.576, "c": 19.889}, "sites": [["Co", "4a", 0, 0, 0], ["C", "8f", 0.5874, 0.25, 0.125], ["C", "8f", 0.9373, 0.25, 0.125], ["C", "16g", 0.1615, 0.6818, 0.9231], ["N", "16g", 0.141, 0.6569, 0.1732], ["H", "8f", 0.079, 0.25, 0.125], ["H", "8f", 0.46, 0.25, 0.125], ["H", "16g", 0.1024, 0.621, 0.9569], ["Br", "8d", 0.2406, 0.2406, 0]]}}, "notes_on_the_results": {"notes": ["DFT reaches this structure both by itself and after a learned potential has taken the relaxation's first steps. No distortion of lower symmetry was looked for, except any that an order of spins or orbitals brings, so the crystal may be unstable against one.", "The formation energy is relative to ferromagnetic fcc Co (lower in r²SCAN+rVV10 than its usual form), graphite, N₂ molecules, H₂ molecules and solid Br₂.", "The band gap is direct, at a point near k = (0.36, 0.36, 0). The valence bands are as high at the zone-boundary point k = (0.5, 0.5, 0), to within 0.01 eV. Here k is in the reciprocal axes of the conventional cell."]}, "run_times": {"relaxation_and_ground_state": ["The learned potential PET-OMat, first guess at the structure, which DFT may not use (46 atoms): 24 s on 4 vCPUs (Intel Xeon).", "r²SCAN+rVV10 single point, 11 runs (spin-polarised): from 12 s (46 atoms, 16 k-points, light settings) to 29 s (46 atoms, 75 k-points) on 16 vCPUs (AMD EPYC), summing to 3.6 min.", "r²SCAN+rVV10 single point (46 atoms, 16 k-points, light settings): 13 s on 4 vCPUs (AMD EPYC).", "r²SCAN+rVV10 relaxation, 2 runs (46 atoms, spin-polarised): 24 s (16 k-points, 6 steps) and 39 s (32 k-points, 9 steps) on 16 vCPUs (AMD EPYC).", "r²SCAN+rVV10 single point with band energies, 2 runs (46 atoms, 75 k-points, spin-polarised): 60 s (bands at 48 k-points) and 70 s (bands at 57 k-points) on 16 vCPUs (AMD EPYC).", "Together these used 1.9 vCPU-hours."]}}